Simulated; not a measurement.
{"formula": "CsPuSnCl6", "space_group": "P312", "property": "electric field gradients and quadrupole couplings", "method": {"name": "r²SCAN+U (U = 1 eV on Pu)", "program": "dft", "known_error": "In our tests on 74 crystals, none a known magnet or with a U, 83 quadrupole couplings lay typically 10% from the measured ones, but small ones can be far off, and in four salts with nearly degenerate d orbitals Fe's Mössbauer splittings were mostly 1.6 to 3 times too large."}, "notes": ["The gradients are for atoms at rest. Vzz is the tensor's principal value of largest size. A coupling is the size of eQVzz/h, for the isotope's tabulated quadrupole moment Q (Stone, IAEA, INDC(NDS)-0833, 2021).", "Spin–orbit coupling is left out, which can move the gradients at and beside Pu and Sn. In our tests it moved some heavy elements' by next to nothing, and Bi's in Bi₂Se₃ by over half.", "The remaining notes are on the crystal's structure and ground state.", "With spin–orbit coupling a gap in r²SCAN+U is usually too narrow, so it needn't be nearer the real one than the gap without.", "r²SCAN+U can choose the wrong magnetic order, or give one to a crystal that really has none."], "caution": "Some of these results are doubtful; see the notes after them.", "values": {"sites": {"Cs": {"Vzz_1e21_V_per_m2": -1.89, "asymmetry": 0.69, "isotope": "133Cs", "quadrupole_coupling_size_MHz": 0.157, "highest_NQR_line_MHz": 0.032}, "Pu": {"Vzz_1e21_V_per_m2": null}, "Sn": {"Vzz_1e21_V_per_m2": 1.16, "asymmetry": 0.13}, "Cl": {"Vzz_1e21_V_per_m2": 4.95, "asymmetry": 0.86, "isotope": "35Cl", "quadrupole_coupling_size_MHz": 9.78, "highest_NQR_line_MHz": 5.46}}}, "structure": {"cell": {"a": 7.381, "c": 7.435}, "sites": [["Cs", "1a", 0, 0, 0], ["Pu", "1d", "1/3", "2/3", 0.5], ["Sn", "1f", "2/3", "1/3", 0.5], ["Cl", "6l", 0.0108, 0.38, 0.2913]], "relaxed_in": "r²SCAN+U (U = 1 eV on Pu)", "starting_structure": "a calculated one from the Alexandria database"}, "ground_state": {"method": "r²SCAN+U", "program": "dft", "energy_above_hull_meV_per_atom": 37, "magnetic_order": "ferromagnetic", "kind_of_order_is_decided_in_this_method": false}, "notes_on_the_results": {"notes": ["In 10²¹ V/m², Vzz comes out as +9.34 (asymmetry 0.08) at Pu. That isn't given as a value, since the f shell may be partly filled, and this calculation can't be relied on for which of its orbitals are filled.", "By Löwdin's projections, Cl's p orbital along the axis of Vzz holds 1.74 electrons, and the two across it 1.85 each on average. These counts move charge from anions to cations, so they compare only between sites with like neighbours, and to about 0.03 electron. In our tests an imbalance of under 0.2 electron followed the gradient poorly.", "The gradients are those of the magnetic state, whose order, uneven filling of the orbitals or slight distortion can give a site a gradient or an asymmetry that the structure's symmetry forbids. Where it makes a site's atoms differ, the largest is given. Vzz runs from −4.81 to +4.95 at Cl. An NQR line leaves out the hyperfine field of that order, which would split it.", "Where the asymmetry is near 1, Vzz's sign and axis say little.", "The remaining notes are on the crystal's structure and ground state.", "The ground state's moments on plutonium are the spins alone, without the orbital moments that spin–orbit coupling brings. The real moments on plutonium, and their order, may be quite different, or they may vanish.", "The magnetic order is undecided, since the lowest states are too close to rank with confidence. The spins lie 7.3 Å or more apart and hardly couple, so they would be paramagnetic at all but the lowest temperatures.", "An order of the f orbitals strains the crystal by up to 1.9% and shifts atoms by up to 0.10 Å, which is averaged out in the structure that is given.", "The electrons with a U may settle in several states, and this is the lowest that a search found in this cell. An order of f orbitals can distort a crystal far more here than it really does."]}, "run_times": {"this_property": ["r²SCAN+U single point with electric field gradients (9 atoms, 120 k-points, spin-polarised): 28 s on 16 vCPUs (AMD EPYC).", "r²SCAN+U single point (9 atoms, 120 k-points, spin-polarised): 30 s on 16 vCPUs (AMD EPYC).", "Together these used 15 vCPU-minutes."]}}